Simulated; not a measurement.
{"formula": "MoMn2Ni9", "space_group": "P4/mmm", "property": "relaxed structure and formation energy", "method": {"name": "r²SCAN", "program": "dft", "known_error": "On magnetic metals in our tests, it missed measured formation enthalpies by 0.08 eV per atom and volumes by 2% on average. Its competing phases and elements may have used any of our builds. Put on one zero, their energies agreed within 0.13 meV per atom in nine of ten, but about one magnetic run in fifty ended in another state."}, "notes": ["A learned potential took the relaxation's first steps, and DFT finished it. No distortion of lower symmetry was looked for, except any that an order of spins or orbitals brings, so the crystal may be unstable against one.", "The hull is built from a list of measured and predicted phases of these elements, in the same method. Most of those were relaxed by a learned potential and then loosely by DFT, which in a few left the potential's cell as it was.", "In our tests the cohesive energies of 22 transition metals missed by 0.4 eV per atom on average, and a compound carries its elements' errors in proportion.", "The states at the Fermi level are averaged over about 0.1 eV.", "A label such as Ni1 counts that element's sites, in the structure's order.", "The formation energy is relative to bcc Mo, antiferromagnetic δ-Mn (lower in r²SCAN than its usual form) and ferromagnetic fcc Ni.", "Our list of phases has no other structure of this formula, so none was compared.", "r²SCAN can give a metal moments that are too large, or that the real one lacks, and can choose the wrong order."], "caution": "Some of these results are doubtful; see the notes after them.", "structure": {"cell": {"a": 3.564, "c": 10.731}, "sites": [["Mo", "1a", 0, 0, 0], ["Mn", "2g", 0, 0, 0.3376], ["Ni", "1c", 0.5, 0.5, 0], ["Ni", "2e", 0, 0.5, 0.5], ["Ni", "2h", 0.5, 0.5, 0.3328], ["Ni", "4i", 0, 0.5, 0.1665]], "relaxed_in": "r²SCAN", "before_relaxation": {"source": "a calculated one from the Alexandria database", "space_group": "P4/mmm", "cell": {"a": 3.593, "c": 10.789}, "sites": [["Mo", "1a", 0, 0, 0], ["Mn", "2g", 0, 0, 0.3385], ["Ni", "1c", 0.5, 0.5, 0], ["Ni", "2e", 0, 0.5, 0.5], ["Ni", "2h", 0.5, 0.5, 0.333], ["Ni", "4i", 0, 0.5, 0.1665]]}}, "values": {"formation_energy_eV_per_atom": -0.132, "energy_above_hull_meV_per_atom": 21, "cohesive_energy_eV_per_atom": 4.63, "band_gap_eV": 0.0, "states_at_fermi_level_per_eV_per_atom": 0.53, "unenhanced_sommerfeld_coefficient_mJ_per_K2_per_mol_of_atoms": 1.25, "density_g_per_cm3": 8.95, "volume_Å3_per_atom": 11.36, "magnetic_order": "antiferromagnetic", "kind_of_order_is_decided_in_this_method": false, "net_moment_μB_per_formula_unit": 0.0, "dimensions_of_bonding": 3, "is_polar": false, "nearest_neighbours_Å": {"Mn–Ni": 2.49, "Mo–Ni": 2.52, "Ni–Ni": 2.52}, "neighbours": {"Mo": "12 Ni at 2.52 Å [cuboctahedron]", "Mn": "12 Ni (4 at 2.49, 4 at 2.52 and 4 at 2.56 Å) [cuboctahedron]", "Ni1": "4 Mo at 2.52 Å and 8 Ni at 2.52 Å [cuboctahedron]", "Ni2": "4 Mn at 2.49 Å and 8 Ni (4 at 2.52 and 4 at 2.53 Å) [cuboctahedron]", "Ni3": "4 Mn at 2.52 Å and 8 Ni (4 at 2.52 and 4 at 2.53 Å) [cuboctahedron]", "Ni4": "8 Ni at 2.52 Å, 2 Mo at 2.52 Å and 2 Mn at 2.56 Å [cuboctahedron]"}, "shortest_distances_of_other_pairs_Å": {"Mn–Mn": 3.49, "Mo–Mo": 3.56, "Mo–Mn": 3.62}, "lowest_mixture_of_other_formulas": [{"formula": "MnNi3", "space_group": "Pm-3m", "share_of_atoms": 0.667, "formation_energy_eV_per_atom": -0.203, "structure_is_from": "the Materials Project"}, {"formula": "MoNi3", "space_group": "Pmmn", "share_of_atoms": 0.333, "formation_energy_eV_per_atom": -0.054, "structure_is_from": "the Materials Project"}], "energy_above_that_mixture_meV_per_atom": 21}, "notes_on_the_results": {"notes": ["The magnetic order is undecided, since the lowest states are too close to rank with confidence."]}, "run_times": {"relaxation_and_ground_state": ["The learned potential PET-OMat, first guess at the structure, which DFT may not use (12 atoms): 11 s on 4 vCPUs (Intel Xeon).", "r²SCAN single point, 4 runs (12 atoms, spin-polarised): from 10 s (100 k-points) to 30 s (256 k-points, light settings) on 4 vCPUs, summing to 82 s.", "r²SCAN single point, 14 runs (spin-polarised): from 10 s (24 atoms, 128 k-points, light settings) to 68 s (48 atoms, 64 k-points, light settings) on 16 vCPUs, summing to 5.9 min.", "r²SCAN relaxation (12 atoms, 288 k-points, spin-polarised, 5 steps): 13 s on 16 vCPUs (Intel Xeon).", "r²SCAN single point with band energies (24 atoms, 392 k-points, bands at 100 k-points, spin-polarised): 75 s on 16 vCPUs (AMD EPYC).", "Together these used 2.1 vCPU-hours."]}}